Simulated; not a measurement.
{"formula": "TlAg3TiSe4", "space_group": "P-43m", "property": "refractive index and optical absorption", "method": {"name": "r²SCAN+rVV10 by independent particles, moved to HSE06's gap, without excitons, local fields, phonons or spin–orbit coupling", "program": "dft", "known_error": "In our tests on 54 crystals with direct gaps over 1.2 eV, it missed the refractive index measured below the gap by 3% on average, while Abbe numbers were about a quarter too high, and absorption near the edge was often only half the measured."}, "notes": ["If p, d or f levels of Tl form a band edge, spin–orbit coupling mixes them, which can brighten a weak or forbidden transition, though not one that parity forbids.", "The onsets share the error of HSE06's gap. In our tests on nine compounds of Cu with an early transition metal, HSE06 was usually too wide, by 0.3 eV on average, and in two such oxides of Ag it was within 0.25.", "The remaining notes are on the crystal's structure and ground state.", "r²SCAN+rVV10 puts Cu's and Ag's filled d levels too high, so such a compound's gap is typically 0.6 to 1.1 eV too narrow, and can close."], "caution": "Some of these results are doubtful; see the notes after them.", "structure": {"cell": {"a": 6.325}, "sites": [["Tl", "1a", 0, 0, 0], ["Ag", "3c", 0, 0.5, 0.5], ["Ti", "1b", 0.5, 0.5, 0.5], ["Se", "4e", 0.2787, 0.2787, 0.2787]], "relaxed_in": "r²SCAN+rVV10", "starting_structure": "a calculated one, made by putting other elements into a structure from the Materials Project or the Crystallography Open Database and relaxing it with the learned potential PET-OMat"}, "values": {"refractive_index_at_long_wavelengths": 2.56, "electronic_permittivity": 6.57, "refractive_index_at_589_nm": 2.84, "abbe_number": null, "onset_of_direct_absorption_at_1_per_μm_eV": 2.73, "onset_above_band_gap_eV": 0.56, "onset_of_direct_absorption_at_10_per_μm_eV": 2.89, "direct_absorption_at_589_nm_per_μm": 0, "efficiency_of_an_ideal_solar_cell_0.5_μm_thick_by_direct_absorption_percent": 6.4}, "ground_state": {"method": "r²SCAN+rVV10", "program": "dft", "energy_above_hull_meV_per_atom": 48, "magnetic_order": "none"}, "notes_on_the_results": {"notes": ["Every transition is moved up by 0.73 eV, which makes the least direct gap 2.69 eV, as in HSE06. The band gap in HSE06 is 2.17 eV, and without phonons nothing is absorbed between the two.", "The transition across r²SCAN+rVV10's least direct gap, at M, is forbidden or nearly so: its Kane energy 2|p|²/m is under 0.01 eV. The first transition at that point whose mean Kane energy is 1 eV or more lies 1.25 eV higher.", "Up to 10 eV, the mean ε₂, smoothed by 0.1 eV, has peaks of 12 at 4.0 eV, 6.7 at 5.4 eV and 7.5 at 7.6 eV.", "The index rises by 0.3160 from 656 to 486 nm, for an Abbe number of 5.8, which doesn't count, since the crystal absorbs at or near those wavelengths.", "Sunlight (AM1.5G) offers 11.2 mA/cm² above the band gap of 2.17 eV, of which a film 500 nm thick on a mirror, with no reflection at its front, absorbs 3.8 by direct transitions. With only the radiative loss of a perfect absorber with that gap, a film's efficiency would be 6.4%. With so indirect a gap a real film also absorbs with a phonon's help, as silicon does, and could be far more efficient.", "Spin–orbit coupling, which is left out, narrows the least direct gap by 0.21 eV, and may move the onsets by as much."]}, "run_times": {"this_property": ["HSE06 single point with band energies, 2 runs (9 atoms, 54 k-points): 16 s (bands at 1 k-point) and 22 s (bands at 2 k-points) on 16 vCPUs (Intel Xeon).", "r²SCAN+rVV10 single point with independent-particle optics (9 atoms, 5×5×5 k-mesh, 124 bands, k·p interpolation between the k-points): 28 s on 4 vCPUs (Intel Xeon).", "r²SCAN+rVV10 single point with independent-particle optics (9 atoms, 5×5×5 k-mesh, 1 k-point for the optics, 22 empty bands): 20 s on 4 vCPUs (Intel Xeon).", "Together these used 13 vCPU-minutes."]}}